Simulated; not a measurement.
{"series": "AlCl3F*, on the clean faces of conductors", "what_changes": "the face", "about": "These values are gathered from the members' own records, and the series may have further members that aren't given here. A pair of members is compared in the methods that have both. The methods disagree on it if two put it in opposite orders, each by more than any stated margin, and it's otherwise too close to tell if one is within that margin. Signs are counted likewise. A percentage is null where the mean size is within the margin. Agreement between methods doesn't show that they're right.", "quantities": [{"quantity": "the energy of Al(solid) + 3 HCl(g) + HF(g) → AlCl3F* + 2 H2(g), in eV", "methods_and_checks": ["Plane-wave PAW DFT. rev-vdW-DF2 made the structures and vibrations, from starts that learned potentials proposed, and r²SCAN+rVV10, optB88-vdW and RPBE are single points on those structures. optB88-vdW is close kin to rev-vdW-DF2, so their agreement shows little, and RPBE has no dispersion, so it binds large fragments too weakly. A star marks what is adsorbed. Each fragment is alone in its cell on a clean face, where a film that grows is crowded and rough. Energies are electronic, with no zero-point energy unless they say so. Against 9 binding energies of H, O and small molecules on Ru, Rh and Ir, derived from measurements, the mean absolute error was 0.33 eV (29% of the mean size) in rev-vdW-DF2, 0.49 (43%) in r²SCAN+rVV10, 0.33 (29%) in optB88-vdW and 0.29 (25%) in RPBE. In rev-vdW-DF2, all of them were too strong. RPBE's error is mostly that of NH₃ and two alkanes, which it binds too weakly or not at all. In rev-vdW-DF2, 7 differences between them of over 0.2 eV (0.61 on average) were 25% off, and 100% had the right sign. So rev-vdW-DF2 missed our pass mark (0.2 eV and 25%, with differences under 50% off and 85% right in sign). Trends between faces are barely tested. No measured case had a halogen, a precursor or a large ligand, or was on Mo or a compound. In all 26 whole reactions that were checked against tabulated enthalpies (of metal halides, carbonyls and RuO₄), all four methods put the way from the gaseous precursor to the film too far uphill, by a mean 1.6 to 1.9 eV a molecule (47% to 57% of the mean size). Their spread doesn't show this error, and how it's shared among the steps is unknown."], "members": [{"member": "Al₃Ta(110)", "rev-vdW-DF2": -7.16, "r²SCAN+rVV10": -7.5, "optB88-vdW": -7.52, "RPBE": -5.8}, {"member": "Al₃Ti(110)", "note": "In DFT 1 of its 5 starts didn't stay whole, and the lowest of those became AlCl2F* + Cl*, so this minimum may be a high and short-lived one, whose energy is no guide to how strongly the face binds it.", "rev-vdW-DF2": -6.55, "r²SCAN+rVV10": -6.84, "optB88-vdW": -6.91, "RPBE": -5.2}, {"member": "D0₂₃-ZrAl₃(110)", "note": "In DFT 1 of its 4 starts didn't stay whole, and the lowest of those became AlCl2F* + Cl*, so this minimum may be a high and short-lived one, whose energy is no guide to how strongly the face binds it.", "rev-vdW-DF2": -6.93, "r²SCAN+rVV10": -7.26, "optB88-vdW": -7.29, "RPBE": -5.59}, {"member": "IrAl(110)", "note": "In DFT 1 of its 5 starts didn't stay whole, and the lowest of those became AlCl2F* + Cl*, so this minimum may be a high and short-lived one, whose energy is no guide to how strongly the face binds it.", "rev-vdW-DF2": -6.02, "r²SCAN+rVV10": -6.53, "optB88-vdW": -6.44, "RPBE": -4.6}, {"member": "RhAl(110)", "note": "In DFT 1 of its 5 starts didn't stay whole, and the lowest of those became AlCl2F* + Cl*, so this minimum may be a high and short-lived one, whose energy is no guide to how strongly the face binds it.", "rev-vdW-DF2": -6.26, "r²SCAN+rVV10": -6.79, "optB88-vdW": -6.7, "RPBE": -4.87}, {"member": "RuAl(100)", "rev-vdW-DF2": -7.96, "r²SCAN+rVV10": -8.36, "optB88-vdW": -8.37, "RPBE": -6.6}, {"member": "RuAl(110)", "rev-vdW-DF2": -6.43, "r²SCAN+rVV10": -6.88, "optB88-vdW": -6.87, "RPBE": -5.02}, {"member": "γ-TiAl(110)", "rev-vdW-DF2": -6.51, "r²SCAN+rVV10": -6.86, "optB88-vdW": -6.89, "RPBE": -5.27}], "agreement": {"margin": 0.05, "all methods but RPBE": {"on_each_member's_sign": {"agree": 8, "disagree": 0}, "on_each_pair's_order": {"agree": 24, "disagree": 0, "too_close_to_tell": 4}}, "all methods": {"on_each_member's_sign": {"agree": 8, "disagree": 0}, "on_each_pair's_order": {"agree": 24, "disagree": 0, "too_close_to_tell": 4}}, "r²SCAN+rVV10 against rev-vdW-DF2": {"on_each_member's_sign": {"agree": 8, "disagree": 0}, "on_each_pair's_order": {"agree": 24, "disagree": 0, "too_close_to_tell": 4}, "mean_difference": -0.4, "mean_absolute_difference_as_percent_of_the_mean_size": 5.9, "mean_absolute_difference_in_changes_between_members_as_percent_of_their_mean_size": 15.1}, "optB88-vdW against rev-vdW-DF2": {"on_each_member's_sign": {"agree": 8, "disagree": 0}, "on_each_pair's_order": {"agree": 25, "disagree": 0, "too_close_to_tell": 3}, "mean_difference": -0.396, "mean_absolute_difference_as_percent_of_the_mean_size": 5.9, "mean_absolute_difference_in_changes_between_members_as_percent_of_their_mean_size": 6.0}, "RPBE against rev-vdW-DF2": {"on_each_member's_sign": {"agree": 8, "disagree": 0}, "on_each_pair's_order": {"agree": 27, "disagree": 0, "too_close_to_tell": 1}, "mean_difference": 1.36, "mean_absolute_difference_as_percent_of_the_mean_size": 20.2, "mean_absolute_difference_in_changes_between_members_as_percent_of_their_mean_size": 8.8}}}]}